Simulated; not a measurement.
{"formula": "ScCo3C", "space_group": "Pm-3m", "property": "phonon spectrum", "method": {"name": "harmonic phonons by finite displacements in r²SCAN", "program": "The DFT code for the forces and phonopy 4.13 for the interpolation, with our own scripts for the force constants and sums", "known_error": "In our tests on crystals that r²SCAN makes magnetic metals, the highest optical frequency at Γ, without any longitudinal shift, was typically 4% from the measured one and at worst 19% (12 crystals), but it gave a stable ferromagnet (hcp Co) a large imaginary mode in two programs."}, "notes": ["The force constants are from frozen waves at 6 distinct wavevectors, on a superlattice that is at least 13 Å across.", "The electrons are smeared by 0.15 eV, which weakens any anomaly that comes from the Fermi surface.", "The sums over the modes are given whether or not the crystal survives to each temperature, and leave out anharmonicity, thermal expansion, the electrons' part and the spins' part.", "The k-points can move a metal's low modes far: in our tests a denser mesh raised one by half in one metal, and made a large imaginary one real in another.", "The spectrum is that of this magnetic state, and weak moments that the real metal lacks could hide an instability.", "An instability that the Fermi surface causes between the calculated wavevectors could be missed, as could a weak one to a uniform strain.", "The Debye temperature is that of a Debye spectrum with the same mean frequency, and can lie far from the usual one, which rests on the sound waves.", "The dispersion's lines are in the reciprocal axes of the conventional cell, and run from Γ up to the wave that doubles the primitive cell. A point with * is interpolated, which is least sure for the lowest branches, and can make a real mode imaginary.", "The remaining notes are on the crystal's structure and ground state.", "r²SCAN puts the magnetic metals Cr, Fe and Co too low in energy beside many of their compounds, so one that has been made can seem unstable, most of all where that element is among its competing phases.", "r²SCAN can give a metal moments that are too large, or that the real one lacks, and can choose the wrong order."], "structure": {"cell": {"a": 3.833}, "sites": [["Sc", "1a", 0, 0, 0], ["Co", "3c", 0, 0.5, 0.5], ["C", "1b", 0.5, 0.5, 0.5]], "relaxed_in": "r²SCAN", "starting_structure": "a calculated one from the Materials Project"}, "values": {"has_imaginary_modes": false, "highest_frequency_cm-1": 683, "optical_frequencies_at_gamma_cm-1": [161, 161, 161, 190, 190, 190, 252, 252, 252, 614, 614, 614], "frequencies_at_zone_boundary_cm-1": {"R": [115, 115, 115, 160, 160, 160, 241, 241, 241, 242, 242, 348, 659, 659, 659], "X": [118, 118, 128, 128, 178, 186, 186, 186, 234, 245, 245, 287, 598, 598, 683], "M": [128, 133, 133, 161, 168, 168, 206, 225, 239, 239, 244, 319, 589, 666, 666]}, "dispersion_cm-1": {"(ζ, 0, 0)": {"ζ = 0": [0, 0, 0, 161, 161, 161, 190, 190, 190, 252, 252, 252, 614, 614, 614], "ζ = 1/8*": [33, 33, 72, 160, 160, 185, 189, 189, 189, 251, 251, 252, 611, 611, 623], "ζ = 1/4*": [66, 66, 125, 154, 154, 187, 188, 188, 232, 249, 249, 252, 605, 605, 647], "ζ = 3/8*": [97, 97, 142, 142, 162, 186, 186, 186, 239, 246, 246, 275, 599, 599, 672], "ζ = 1/2": [118, 118, 128, 128, 178, 186, 186, 186, 234, 245, 245, 287, 598, 598, 683]}, "(ζ, ζ, 0)": {"ζ = 0": [0, 0, 0, 161, 161, 161, 190, 190, 190, 252, 252, 252, 614, 614, 614], "ζ = 1/8*": [47, 61, 94, 159, 180, 183, 187, 188, 193, 249, 250, 253, 608, 617, 623], "ζ = 1/4": [91, 98, 156, 160, 174, 177, 181, 216, 239, 243, 244, 259, 598, 633, 645], "ζ = 3/8*": [122, 122, 149, 158, 166, 172, 196, 233, 238, 241, 242, 299, 591, 655, 662], "ζ = 1/2": [128, 133, 133, 161, 168, 168, 206, 225, 239, 239, 244, 319, 589, 666, 666]}, "(ζ, ζ, ζ)": {"ζ = 0": [0, 0, 0, 161, 161, 161, 190, 190, 190, 252, 252, 252, 614, 614, 614], "ζ = 1/8*": [69, 69, 110, 177, 177, 185, 188, 188, 191, 249, 249, 253, 615, 615, 623], "ζ = 1/4*": [111, 111, 169, 169, 170, 175, 214, 214, 230, 246, 246, 265, 630, 630, 644], "ζ = 3/8*": [123, 123, 149, 155, 155, 160, 236, 236, 236, 243, 243, 323, 651, 651, 657], "ζ = 1/2": [115, 115, 115, 160, 160, 160, 241, 241, 241, 242, 242, 348, 659, 659, 659]}}, "density_of_states": {"bin_width_cm-1": 40, "percent_of_modes": [0, 1, 5, 18, 23, 13, 16, 4, 0, 0, 0, 0, 0, 0, 2, 9, 9, 0]}, "mean_frequency_cm-1": 280, "mean_frequency_by_element_cm-1": {"Sc": 218, "Co": 196, "C": 595}, "debye_temperature_of_the_mean_frequency_K": 537, "widest_gap_cm-1": 241, "branch_groups": [{"branches": 12, "range_cm-1": [0, 348], "kinetic_energy_percent": {"Co": 73, "Sc": 25}}, {"branches": 3, "range_cm-1": [589, 683], "kinetic_energy_percent": {"C": 91}}], "zero_point_energy_meV_per_atom": 52.0, "vibrational_free_energy_meV_per_atom": {"50 K": 52, "100 K": 50, "200 K": 38, "298 K": 17, "600 K": -85, "1000 K": -279}, "vibrational_entropy_J_per_K_mol_atoms": {"50 K": 1.2, "100 K": 6.1, "200 K": 16.4, "298 K": 24.2, "600 K": 40.0, "1000 K": 52.3}, "isochoric_heat_capacity_J_per_K_mol_atoms": {"50 K": 3.5, "100 K": 11.2, "200 K": 18.1, "298 K": 20.9, "600 K": 23.7, "1000 K": 24.5}, "isochoric_specific_heat_at_298_K_J_per_g_K": 0.448, "mean_on_site_force_constant_N_per_m": {"Sc": 132, "Co": 161, "C": 263}, "rms_displacement_along_one_axis_at_298_K_Å": {"Sc": 0.071, "Co": 0.072, "C": 0.07}, "rms_displacement_along_one_axis_at_0_K_Å": {"Sc": 0.043, "Co": 0.041, "C": 0.053}}, "ground_state": {"method": "r²SCAN", "program": "dft", "energy_above_hull_meV_per_atom": 84, "magnetic_order": "ferromagnetic"}, "notes_on_the_results": {"notes": ["The zone's boundary is listed only where a wave doubles the cell. The softest mode there has 75% of its kinetic energy on Co and 25% on Sc. Sc moves furthest.", "The forces are those of its calculated ferromagnetic order at 0 K."]}, "run_times": {"this_property": ["r²SCAN single point (5 atoms, 2,048 k-points, spin-polarised): 18 s on 4 vCPUs (AMD EPYC).", "r²SCAN single point, 15 runs (spin-polarised): from 30 s (5 atoms, 2,048 k-points) to 3.1 min (20 atoms, 512 k-points) on 16 vCPUs (AMD EPYC), summing to 25 min.", "phonopy, phonon spectrum and thermal properties from given force constants (5 atoms): 2 s on 4 vCPUs (AMD EPYC).", "phonopy, phonon density of states from given force constants (5 atoms): 2 s on 4 vCPUs (AMD EPYC).", "phonopy, phonon dispersion from given force constants (5 atoms): 1 s on 4 vCPUs (Intel Xeon).", "Together these used 6.7 vCPU-hours."]}}